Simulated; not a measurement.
{"formula": "Sc2IrPtIn4", "space_group": "Amm2", "property": "Mössbauer parameters", "of": {"nucleus": "193Ir"}, "method": {"name": "r²SCAN", "program": "dft", "known_error": "These runs use's own PAW data, which differ from the ground state's."}, "notes": ["Spin–orbit coupling is left out, which can move the gradients at and beside Ir, Pt and In. In our tests it moved some heavy elements' by next to nothing, and Bi's in Bi₂Se₃ by over half.", "The line was fitted to shifts from −2.26 to +0.26 mm/s, so one outside that range may be further off."], "caution": "The crystal's structure or ground state is in some doubt; see the notes after the results.", "values": {"sites": {"Ir": {"isomer_shift_mm_per_s": 0.36, "quadrupole_splitting_mm_per_s": 2.26, "Vzz_1e21_V_per_m2": 14.5, "asymmetry": 0.28, "Vzz_axis": "along b"}}}, "structure": {"cell": {"a": 8.518, "b": 3.775, "c": 10.22}, "sites": [["Sc", "2a", 0, 0, 0], ["Sc", "2b", 0.5, 0, 0.1347], ["Ir", "2a", 0, 0, 0.3117], ["Pt", "2b", 0.5, 0, 0.8334], ["In", "4c", 0.2026, 0, 0.7098], ["In", "4c", 0.2939, 0, 0.4348]], "relaxed_in": "r²SCAN", "starting_structure": "a calculated one from the Open Quantum Materials Database"}, "ground_state": {"method": "r²SCAN", "program": "dft", "energy_above_hull_meV_per_atom": 38, "magnetic_order": "none"}, "notes_on_the_results": {"notes": ["The parameters are for atoms at rest. Velocities are for the γ ray of 73 keV. The splitting has the sign of eQVzz, for the ground level's tabulated quadrupole moment Q of +751 mb (Stone, IAEA, INDC(NDS)-0833, 2021).", "By Löwdin's projections in the DFT code, Ir's d orbitals hold 8.21 electrons, and dxy + dx²−y² − (dxz + dyz)/2 − dz² is −0.04, with z along the axis of Vzz. These counts move charge from anions to cations, so they compare only between sites with like neighbours, and to about 0.03 electron. A positive imbalance makes Vzz more positive, but uneven p orbitals, which aren't counted, often outweigh it.", "The isomer shift is against Ir metal, from the density at the nucleus by a straight line that is fitted to the measured shifts of 7 sites. So few sites make the known error itself unsure, and five of them are complex ions, which we calculated in salts of our own choice.", "The remaining notes are on the crystal's structure and ground state.", "The crystal's relaxation moved far from the starting structure."]}, "run_times": {"this_property": ["r²SCAN single point with electric field gradients (8 atoms, 2,520 k-points): 4.8 min on 4 vCPUs (Intel Xeon).", "r²SCAN single point with electric field gradients on a coarser k-mesh as a check (8 atoms, 1,176 k-points): 1.8 min on 4 vCPUs (Intel Xeon).", "r²SCAN single point (8 atoms, 600 k-points): 30 s on 4 vCPUs (AMD EPYC).", "Together these used 28 vCPU-minutes."]}}